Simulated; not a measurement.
{"formula": "InBO3", "space_group": "R-3c", "property": "point defect", "of": {"defect": "interstitial B"}, "method": {"name": "HSE06 supercell at one k-point, with the atoms held where r²SCAN left them after a search in PBEsol, and corrected for its size", "program": "VASP 6.6.1, with our DFT code for the band gap and the permittivities, and pydefect 0.10.1 for the correction", "known_error": "This sort of defect wasn't checked systematically, but donors' levels deeper than 0.1 eV were 0.3 eV from measured ones on average, and anion vacancies' 0.5 eV."}, "notes": ["Only its likeliest places were calculated, so a lower one may have been missed. Only the nearest neighbours are listed, so longer bonds may be left out.", "The remaining notes are on the crystal's structure and ground state.", "The gap in r²SCAN is typically 20 to 30% too narrow, by our tests."], "caution": "Some of these results are doubtful; see the notes after them.", "values": {"host_band_gap_eV": 4.7, "stable_charges": [3, 1, 0], "further_charges_may_be_stable": true, "transition_levels": [{"charges": "+3/+1", "above_valence_band_eV": 2.58, "below_conduction_band_eV": 2.12}, {"charges": "+1/0", "above_valence_band_eV": null, "below_conduction_band_eV": null}]}, "structure": {"cell": {"a": 4.841, "c": 15.511}, "sites": [["In", "6b", 0, 0, 0], ["B", "6a", 0, 0, 0.25], ["O", "18e", 0.2844, 0, 0.25]], "relaxed_in": "r²SCAN", "starting_structure": "a measured one from the Crystallography Open Database"}, "ground_state": {"method": "r²SCAN", "program": "our DFT code", "energy_above_hull_meV_per_atom": 0, "magnetic_order": "none"}, "notes_on_the_results": {"notes": ["Charges from +3 to −1 were calculated, in a supercell of 80 atoms whose images lie 9.7 Å apart. There, at one mean-value k-point, away from Γ, VASP relaxed about 26 defect structures with PBEsol, and then, with r²SCAN, the best at each charge that the defect held. A relaxation stops, often at its first step in the second functional, once it is predicted to gain under 4 meV more in the first or 8 meV in the second, and that gain is counted. One that runs out of steps may have up to 50 meV left. The size correction (after Kumagai and Oba) uses a static permittivity of 9.3 to 9.5 by axis.", "VASP then ran HSE06 on five of the defect's structures and on the perfect cell, with the atoms held. Those are the states that were stable in r²SCAN or might become so, and the hybrid hasn't tested any other charge. The valence-band top is the perfect cell's highest level, moved by r²SCAN's step from its k-point to the true top, and the gap of 4.7 eV is HSE06's by our DFT code.", "As the Fermi level rises through the gap, the defect's charge goes from +3 to +1, then 0. (+3/+1) lies 2.58 eV above the valence-band top and 2.12 eV below the conduction-band bottom. It takes more than one electron at once (negative U), and there the charge +2 lies 0.29 eV higher. (+1/0) isn't settled: at a charge of 0, its electron might trap itself in so polar a crystal, and no distortion that would trap it was calculated. It isn't known whether the defect can turn negative.", "At a charge of +3, it has 4 O at 1.45 to 1.54 Å. At a charge of +1, it has 3 O at 1.53 Å, and one In atom has moved 0.8 Å away from it.", "HSE06 often makes so wide a gap too narrow, by a few tenths of an eV or, in the widest, by over 2 eV, so levels may lie further from one edge or both than is given, and one just inside the true gap may be missed.", "The search started with this B in the crystal's open spaces, in a bond, and sharing a site with an atom of each element, though the outermost charges may have begun only in the open spaces. Where that left a charge with several likely forms, r²SCAN relaxed each, and chose among them. At +3 the hybrid was also run on a form or spin that lay a little higher, and took the lower by its own energies. A lower form that none of the starts leads to isn't ruled out."]}, "run_times": {"this_property": ["Our DFT code, r²SCAN single point (10 atoms, 108 k-points): 4 s on 4 vCPUs (AMD EPYC 9R45).", "Our DFT code, HSE06 single point (10 atoms, 4×4×4 k-mesh): 5 s on 16 vCPUs (AMD EPYC).", "Our DFT code, r²SCAN single point with band energies (10 atoms, 196 k-points, bands at 4 k-points): 6 s on 4 vCPUs (Intel Xeon 6975P-C).", "Our DFT code, r²SCAN DFPT Γ-point phonons, permittivity and Born charges with their ground state (10 atoms, 108 k-points, further k-points of its own for the field's response): 21 s on 4 vCPUs (Intel Xeon 6975P-C).", "pydefect, finite-size charge corrections, 38 runs: 1 to 3 s each on 4 vCPUs, summing to 87 s.", "Its runs, timed or not, include those on the perfect crystal, and the semilocal search for the defect's structures."]}}